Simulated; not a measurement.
{"formula": "ZnSiAsP", "space_group": "Cc", "property": "electronic permittivity and Born charges", "method": {"name": "HSE06 perturbation theory, with the ions held, on the structure from r²SCAN", "program": "dft", "known_error": "In our tests of HSE06 on 19 crystals without moments, the electronic permittivity was typically 2% from the measured one, and at worst 35% too low."}, "notes": ["Those differ slightly, which adds to the error of any difference between the runs, and can by itself fail a check.", "The indices and the reflectance, at normal incidence, hold well below the gap and above the vibrations, and the polarisability is by Clausius and Mossotti's relation. A single permittivity is a mean over directions, and the single index and the reflectance follow from the mean electronic permittivity. The principal indices are listed lowest first, and the birefringence is their spread.", "Tensors have x along a and y in the plane of a and b, and a Born tensor is that of the atom at its site's listed position, with a row for each direction of the field.", "The structure's stability wasn't tested in HSE06.", "The remaining notes are on the crystal's structure and ground state.", "The gap in r²SCAN is typically 20 to 30% too narrow, by our tests."], "caution": "Some of these results are doubtful; see the notes after them.", "structure": {"cell": {"a": 7.771, "b": 7.766, "c": 6.576, "beta": 125.75}, "sites": [["Zn", "4a", 0, 0.1338, 0], ["Si", "4a", 0.0137, 0.3803, 0.4998], ["As", "4a", 0.1403, 0.1307, 0.7499], ["P", "4a", 0.1256, 0.3842, 0.2502]], "relaxed_in": "r²SCAN", "starting_structure": "a calculated one from the Open Quantum Materials Database"}, "values": {"electronic_permittivity": 9.56, "refractive_index": 3.09, "principal_refractive_indices": [3.084, 3.086, 3.104], "birefringence": 0.02, "reflectance_below_the_gap": 0.261, "electronic_polarisability_Å3_per_formula_unit": 14.2, "electronic_permittivity_tensor": [[9.52, 0, -0.03], [0, 9.53, 0], [-0.03, 0, 9.62]], "born_charges_e": [{"site": "Zn", "mean": 1.73, "tensor": [[1.84, -0.08, 0], [0.07, 1.83, -0.05], [-0.01, -0.05, 1.52]]}, {"site": "Si", "mean": 1.98, "tensor": [[1.91, -0.17, -0.02], [0.15, 1.91, 0.07], [0.03, 0.02, 2.13]]}, {"site": "As", "mean": -1.66, "tensor": [[-1.71, 0.03, -0.05], [0.07, -1.69, -0.01], [0.01, -0.13, -1.57]]}, {"site": "P", "mean": -2.05, "tensor": [[-2.04, -0.07, 0.08], [-0.05, -2.05, 0.13], [-0.02, 0.09, -2.07]]}]}, "ground_state": {"method": "r²SCAN", "program": "dft", "energy_above_hull_meV_per_atom": 4, "magnetic_order": "none"}, "notes_on_the_results": {"notes": ["The field's k-mesh was a little too coarse. So HSE06's response is corrected by two thirds of the change that r²SCAN shows from that mesh to a converged one, since HSE06's electronic permittivity changed by about that share in our tests. Uncorrected, the mean electronic permittivity is 9.48.", "Where the gap without exact exchange is narrow or closed, as it is here, HSE06's electronic permittivity can be far off."]}, "run_times": {"this_property": ["HSE06 single point (8 atoms, 60 k-points): 17 s on 16 vCPUs (AMD EPYC).", "HSE06 DFPT permittivity and Born charges with their ground state (8 atoms, 60 k-points): 14 min on 16 vCPUs (AMD EPYC).", "HSE06 DFPT permittivity and Born charges with their ground state (8 atoms, 245 k-points): 40 min on 32 vCPUs (AMD EPYC).", "r²SCAN DFPT permittivity and Born charges with their ground state, 2 runs (8 atoms): 46 s (60 k-points) and 2.6 min (245 k-points) on 16 vCPUs (AMD EPYC).", "r²SCAN DFPT permittivity and Born charges with their ground state (8 atoms, 128 k-points, 432-point k-mesh for the density and further k-points of its own for the field's response): 2.7 min on 16 vCPUs (Intel Xeon).", "Together these used 27 vCPU-hours."]}}